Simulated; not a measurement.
{"formula": "Sr3(AsO4)2", "space_group": "R-3m", "property": "lattice thermal conductivity", "of": {"temperature_K": 300}, "method": {"name": "harmonic phonons by finite displacements in r²SCAN", "program": "Our DFT code for the forces and phonopy 4.13 for the interpolation, with our own scripts for the force constants and sums", "known_error": "In our tests of r²SCAN, 11 of 136 crystals with a measured structure had an imaginary mode, and in 7 crystals whose lowest mode was at 20i to 73i cm⁻¹, VASP's lay within 9 cm⁻¹ of it."}, "notes": ["Wavevectors q are in the reciprocal axes of the conventional cell.", "The remaining notes are on the crystal's structure and ground state.", "The gap in r²SCAN is typically 20 to 30% too narrow, by our tests."], "caution": "Some of these results are doubtful; see the notes after them.", "values": {"conductivity_W_per_m_K": null}, "structure": {"cell": {"a": 5.588, "c": 20.064}, "sites": [["Sr", "3a", 0, 0, 0], ["Sr", "6c", 0, 0, 0.2033], ["As", "6c", 0, 0, 0.4062], ["O", "6c", 0, 0, 0.3226], ["O", "18h", 0.1649, 0.8351, 0.5656]], "relaxed_in": "r²SCAN", "starting_structure": "a calculated one from the Materials Project"}, "ground_state": {"method": "r²SCAN", "program": "our DFT code", "energy_above_hull_meV_per_atom": 0, "magnetic_order": "none"}, "notes_on_the_results": {"notes": ["No conductivity was calculated, since the Boltzmann equation needs every phonon to be real.", "There are imaginary modes at 2 of the 4 wavevectors that were calculated. The lowest calculated mode is 40i cm⁻¹ at q = (0, 0, 3/2). It has 57% of its kinetic energy on O and 36% on Sr, and moves the atoms mostly perpendicular to c. O moves furthest. So the crystal would distort at 0 K, unless zero-point motion prevents it. Heat can make such a structure stable, which harmonic phonons can't show.", "The remaining notes are on the crystal's structure and ground state.", "Learned potentials relaxed some other structures of this formula and put them higher, and DFT didn't calculate them, so one may still be lower."]}, "run_times": {"this_property": ["Our DFT code, r²SCAN single point, 13 runs (13 atoms, 4×4×4 k-mesh): 8 to 36 s each on 4 vCPUs, summing to 4.7 min.", "Our DFT code, r²SCAN single point, 32 runs (26 atoms, 32 k-points): 7 to 17 s each on 16 vCPUs, summing to 6.4 min.", "Our DFT code, r²SCAN DFPT permittivity and Born charges with their ground state (13 atoms, 4×4×4 k-mesh, further k-points of its own for the field's response): 13 s on 16 vCPUs (AMD EPYC).", "phonopy, phonon spectrum and thermal properties from given force constants (13 atoms): 9 s on 4 vCPUs (Intel Xeon).", "phonopy, phonon density of states from given force constants (13 atoms): 5 s on 4 vCPUs (Intel Xeon).", "Together these used 2.1 vCPU-hours."]}}